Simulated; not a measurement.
{"formula": "Cr3Al", "space_group": "Immm", "property": "orbital make-up of the electronic states", "method": {"name": "r²SCAN, with Löwdin's projections of the states", "program": "our DFT code", "known_error": "In our tests on 61 crystals, our DFT code and VASP agreed within 0.05 eV on a centre and 1 point on a share nine times in ten, but another choice of orbitals often changes a share by 10 to 60% of itself, and typically moves a centre by 0.1 eV, or by 0.3 for an early metal's d and 0.7 for a metal's p."}, "notes": ["Our DFT code projects the states on free atoms' orbitals, made orthogonal by Löwdin's method, and our own script averages over energy, so counts and shares are approximate.", "A shell's centre is the mean energy of the middle 80% of its filled states, over all its element's atoms, and its marks are the means around their 10% and 90% points. Its count includes its share of the bonds, so a formally empty shell has one too.", "Energies are from the valence-band top, and states are counted down to −17 eV. A shell may have gaps between its marks, so its centre is a mean and needn't be a level. Weight in a distant band can pull a mark far out, and the centre too.", "The shares of the highest filled and the lowest empty state are means over any states that are degenerate with them. Those within 0.3 eV can differ, since a flatter band nearby can outweigh that state.", "The rest of the states lies in shells that aren't named, such as most elements' outer s, or in no orbital, as between the atoms. Most metals' empty p shells aren't projected on, so their neighbours' counts and shares take in part of that weight.", "The remaining notes are on the crystal's structure and ground state.", "In an intermetallic compound, boride, carbide or silicide of a transition metal, the gap in r²SCAN can be too wide as well as too narrow.", "r²SCAN can choose the wrong magnetic order, or give one to a crystal that really has none."], "structure": {"cell": {"a": 3.011, "b": 4.213, "c": 8.394}, "sites": [["Cr", "2a", 0, 0, 0], ["Cr", "4j", 0.5, 0, 0.2414], ["Al", "2c", 0.5, 0.5, 0]], "relaxed_in": "r²SCAN", "starting_structure": "a calculated one from the Alexandria database"}, "values": {"filled_shells": {"Cr 3d": {"electrons_per_atom": 5.1, "centre_eV": -2.41, "lower_mark_eV": -4.1, "upper_mark_eV": -1.2}, "Al 3p": {"electrons_per_atom": 2.5, "centre_eV": -3.44, "lower_mark_eV": -6.3, "upper_mark_eV": -1.2}}, "shares_within_0.3_eV_of_the_valence_band_top_percent": {"Cr 3d": 69, "Al 3p": 9, "the rest": 22}, "shares_within_0.3_eV_of_the_conduction_band_bottom_percent": {"Cr 3d": 90, "Al 3p": 4, "the rest": 6}, "shares_of_the_highest_filled_state_percent": {"Cr 3d": 78, "Al 3p": 6, "the rest": 16}, "shares_of_the_lowest_empty_state_percent": {"Cr 3d": 93, "the rest": 7}}, "ground_state": {"method": "r²SCAN", "program": "our DFT code", "energy_above_hull_meV_per_atom": 0, "magnetic_order": "antiferromagnetic"}, "run_times": {"this_property": ["Our DFT code, r²SCAN single point with density of states (8 atoms, 280 k-points, 1,638-point k-mesh for the density of states, spin-polarised): 38 s on 16 vCPUs (Intel Xeon)."]}}